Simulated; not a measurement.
{"formula": "Cu3MgNi4O12", "space_group": "Im-3", "property": "magnetic ground state among collinear orders", "method": {"name": "r²SCAN+U (U = 2.4 eV on Ni)", "program": "dft", "known_error": "On oxides and halides with a U in our tests, it told rightly whether a magnet has a net moment or is an antiferromagnet in 158 of 184, missed measured ordered moments by 0.3 μB on average, and gave an order to 10 of 11 that really have none. Its competing phases and elements may have used any of our builds. Put on one zero, their energies agreed within 0.13 meV per atom in nine of ten, but about one magnetic run in fifty ended in another state."}, "notes": ["The moments are spins alone, and a site's is that within a sphere whose radius is about 0.4 of its atom's shortest bond.", "The polarisation is averaged over about 0.1 eV.", "r²SCAN binds monovalent Cu in oxides too weakly against divalent Cu and the metal, by about 0.1 eV for each Cu atom in our test against measurement. So it makes Cu₂O unstable against CuO and Cu, though the real one is stable."], "caution": "Some of these results are doubtful; see the notes after them.", "structure": {"cell": {"a": 7.116}, "sites": [["Cu", "6b", 0, 0.5, 0.5], ["Mg", "2a", 0, 0, 0], ["Ni", "8c", 0.25, 0.25, 0.25], ["O", "24g", 0, 0.1714, 0.3067]], "relaxed_in": "r²SCAN+U (U = 2.4 eV on Ni)", "starting_structure": "a calculated one from the Alexandria database"}, "values": {"magnetic_order": "ferromagnetic", "kind_of_order_is_decided_in_this_method": true, "net_moment_μB_per_formula_unit": 3.0, "magnetisation_T": 0.19, "site_moments_μB": {"Ni": 1.0, "O": -0.1}, "spin_polarisation_at_fermi_level_percent": 100, "whole_band_gap_of_the_insulating_spin_eV": 1.13, "list_of_orders": [{"order": "parallel spins", "energy_meV_per_magnetic_atom": 0}, {"order": "spins opposed in 1/6 of the Ni–Ni pairs at 3.56 Å and 1/3 at 5.03 Å", "energy_meV_per_magnetic_atom": 43}, {"order": "spins opposed in 1/3 of the Ni–Ni pairs at 3.56 Å and half at 5.03 Å", "energy_meV_per_magnetic_atom": 89}, {"order": "spins opposed in 1/3 of the Ni–Ni pairs at 3.56 Å and 2/3 at 5.03 Å", "energy_meV_per_magnetic_atom": 94}, {"order": "spins opposed in all of the Ni–Ni pairs at 3.56 Å and none at 5.03 Å (0.8 μB on Ni)", "energy_meV_per_magnetic_atom": 305}]}, "ground_state": {"method": "r²SCAN+U", "program": "dft", "energy_above_hull_meV_per_atom": 92}, "notes_on_the_results": {"notes": ["By their coarse meshes of k-points, the list's energies can be several meV off.", "This is the lowest state found from 12 collinear starts. The list's distances and energies, per Ni, are from rougher runs with fewer k-points, on the structure relaxed from parallel spins. With the two compared states relaxed and with the full k-points, the best other state of short period (spins opposed in 1/3 of the pairs at 3.56 Å and 2/3 at 5.03 Å) lies 89 meV per Ni higher. An order that turns over less often, as with two layers up and two down, or unevenly, as with one spin in four, lies closer to parallel spins, at +43 meV per Ni with the full k-points, but isn't counted as the best other state. The list leaves out further states, from +204 up.", "The electrons with a U may settle in several states, and this is the lowest that a search found in this cell.", "It is a half-metal, with its gap in the minority spin.", "The crystal comes out as a metal with its U, which suits insulators: a U favours moments, and an order of charges or orbitals that would open a gap can be missed."]}}